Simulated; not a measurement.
{"formula": "LiSbS2", "space_group": "C2/c", "property": "dielectric response", "method": {"name": "r²SCAN perturbation theory, at 0 K", "program": "dft", "known_error": "In our tests against measurements, in r²SCAN, electronic permittivities of main-group and closed-shell compounds were typically 4% too high (65 crystals), and static ones over 40 were from 6 to 130% too high, the largest worst (8, mostly measured at room temperature)."}, "notes": ["In our tests on crystals that have gaps under 1.5 eV and no Pb or Bi, the electronic permittivity was up to 40% off.", "The indices and the reflectance, at normal incidence, hold well below the gap and above the vibrations, and the polarisability is by Clausius and Mossotti's relation. A single permittivity is a mean over directions, and the single index and the reflectance follow from the mean electronic permittivity. The principal indices are listed lowest first, and the birefringence is their spread.", "Tensors have x along a and y in the plane of a and b, and a Born tensor is that of the atom at its site's listed position, with a row for each direction of the field.", "The listed frequencies are harmonic, at Γ and transverse, with each degenerate set given once. Stability away from Γ wasn't calculated.", "The values leave out spin–orbit coupling.", "The remaining notes are on the crystal's structure and ground state.", "A real form can lie above another if it is made at high pressure or temperature. DFT can also misrank two forms, as r²SCAN puts rutile above anatase, and hcp Co above bcc."], "caution": "Some of these results are doubtful; see the notes after them.", "structure": {"cell": {"a": 7.962, "b": 7.979, "c": 6.721, "beta": 126.03}, "sites": [["Li", "4e", 0, 0.1262, 0.25], ["Sb", "4e", 0, 0.6441, 0.25], ["S", "8f", 0.2288, 0.1531, 0.7422]], "relaxed_in": "r²SCAN", "starting_structure": "a calculated one from the Materials Project"}, "values": {"static_permittivity": 76.4, "electronic_permittivity": 9.32, "ionic_permittivity": 67.0, "refractive_index": 3.05, "principal_refractive_indices": [2.796, 2.922, 3.406], "birefringence": 0.61, "reflectance_below_the_gap": 0.257, "electronic_polarisability_Å3_per_formula_unit": 15.1, "static_permittivity_tensor": [[61.3, 0, 56.1], [0, 22.3, 0], [56.1, 0, 145]], "electronic_permittivity_tensor": [[10.8, 0, 1.56], [0, 8.54, 0], [1.56, 0, 8.64]], "born_charges_e": [{"site": "Li", "mean": 1.42, "tensor": [[1.22, 0, -0.13], [0, 1.25, 0], [-0.15, 0, 1.78]]}, {"site": "Sb", "mean": 3.82, "tensor": [[3.86, 0, 1.45], [0, 2.81, 0], [1.45, 0, 4.8]]}, {"site": "S", "mean": -2.62, "tensor": [[-2.54, 1.43, -0.66], [0.83, -2.03, -0.06], [-0.65, 0.41, -3.29]]}], "infrared_active_frequencies_cm-1": [56, 78, 115, 149, 163, 206, 209, 267, 299], "permittivity_that_each_adds": [39.8, 17.4, 3.82, 2.66, 0.0, 0.17, 1.32, 1.26, 0.61], "other_optical_frequencies_cm-1": [59, 79, 95, 104, 127, 147, 156, 197, 223, 224, 266, 287], "highest_polar_longitudinal_frequency_cm-1": 337}, "ground_state": {"method": "r²SCAN", "program": "dft", "energy_above_hull_meV_per_atom": 15, "magnetic_order": "none"}, "notes_on_the_results": {"notes": ["The least direct gap is only 0.72 eV in r²SCAN, whose gaps are usually too narrow, so the electronic permittivity and the figures that grow with it may be too large. In our tests r²SCAN's ε∞ was 7% above measurement in GaAs, but 29% in Cu₂O, whose band edge has d states.", "Of the 67.0 that the ions add to the mean permittivity, 39.8 comes from the vibration at 56 cm⁻¹ (kinetic energy 72% S and 18% Sb) and 17.4 from that at 78 cm⁻¹ (43% S, 42% Li and 15% Sb). The polar vibrations' mean frequency, weighted by what each adds and taken over inverse squares, is 64 cm⁻¹.", "The lowest optical vibration's kinetic energy is 72% S and 18% Sb, and the highest one's 83% S and 17% Sb.", "The structure's symmetry forbids piezoelectricity.", "The remaining notes are on the crystal's structure and ground state.", "The crystal lies 15 meV per atom above another structure of this formula, one from our own calculations in space group Pnma.", "Without spin–orbit coupling, a narrow gap in r²SCAN of a compound of Sb, Te, Hg or Tl can be too wide as well as too narrow."]}, "run_times": {"this_property": ["r²SCAN DFPT Γ-point phonons, permittivity and Born charges with their ground state (8 atoms, 245 k-points, further k-points of its own for the field's response): 68 s on 16 vCPUs (AMD EPYC).", "r²SCAN DFPT Γ-point phonons with their ground state (8 atoms, 864 k-points): 85 s on 16 vCPUs (AMD EPYC).", "Together these used 41 vCPU-minutes."]}}